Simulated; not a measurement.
{"formula": "PtPSe4", "space_group": "C2/m", "property": "one free layer's structure and bands, and the energy to peel it off the crystal", "method": {"name": "r²SCAN+rVV10", "program": "dft", "known_error": "In our tests its exfoliation energies lay within the wide scatter of measurements for three crystals and 35% under the one measurement for a fourth, and of gapless layers only graphene has been compared, whose work function it put 0.3 eV too low."}, "notes": ["The layer's values leave out spin–orbit coupling.", "The shortest contact between the crystal's layers is Se–Se.", "The layer was relaxed with about 14 Å of vacuum between its images, keeping its symmetry, and wasn't tested for distortions or unstable vibrations. Its cell is converged to about 0.3% by its stress, with any steps made between relaxations in fixed cells.", "The space group and the ground state are the bulk crystal's, as are the sizes of the errors in the later notes, though their warnings about the method hold for the layer too."], "caution": "Some of these results are doubtful; see the notes after them.", "values": {"exfoliation_energy_meV_per_Å2": 21.8, "exfoliation_energy_meV_per_atom": 79, "exfoliation_energy_from_a_better_stacking_meV_per_Å2": 23.3, "layer_band_gap_eV": 0.0, "layer_states_at_fermi_level_per_eV_per_atom": 0.48, "layer_work_function_eV": 4.9, "layer_magnetic_order": "none", "layer_thickness_between_outermost_nuclei_Å": 2.88, "layer_strain_when_freed_percent": {"least": -1.1, "greatest": 0.5}, "layer_spacing_in_the_crystal_Å": 5.89, "shortest_contact_between_layers_Å": 3.61}, "structure": {"free_layer": {"layer_group_in_its_standard_setting": "p2/m11", "cell": {"a": 3.571, "b": 6.079, "gamma": 90.0}, "columns": ["element", "x", "y", "height_Å"], "atoms": [["Pt", 0.0, 0.0, 0.0], ["P", 0.5, 0.5, 0.0], ["Se", 0.0, 0.3348, -1.44], ["Se", 0.5, 0.8342, -1.418], ["Se", 0.5, 0.1658, 1.418], ["Se", 0.0, 0.6652, 1.44]], "relaxed_in": "r²SCAN+rVV10"}, "bulk_crystal": {"cell": {"a": 13.196, "b": 3.554, "c": 6.144, "beta": 116.85}, "sites": [["Pt", "2a", 0, 0, 0], ["P", "2d", 0, 0.5, 0.5], ["Se", "4i", 0.1229, 0, 0.786], ["Se", "4i", 0.3798, 0, 0.714]], "relaxed_in": "r²SCAN+rVV10", "starting_structure": "a calculated one from the Alexandria database"}}, "ground_state": {"method": "r²SCAN+rVV10", "program": "dft", "energy_above_hull_meV_per_atom": 93, "magnetic_order": "none"}, "notes_on_the_results": {"notes": ["By an estimate from runs of rigid layers, the crystal would gain 1.5 meV/Å² by sliding its layers to another stacking."]}, "run_times": {"this_property": ["r²SCAN+rVV10 single point, 10 runs (6 atoms): from 9 s (144 k-points, spin-polarised, cell with vacuum) to 30 s (1,728 k-points) on 16 vCPUs, summing to 3.3 min.", "r²SCAN+rVV10 single point, 2 runs (6 atoms, 144 k-points, cell with vacuum): 15 to 33 s each on 4 vCPUs.", "r²SCAN+rVV10 relaxation in a fixed cell, 4 runs (6 atoms, 144 k-points, cell with vacuum): from 9 s (4 steps) to 11 s (5 steps) on 16 vCPUs (AMD EPYC), summing to 40 s.", "r²SCAN+rVV10 single point with band energies (6 atoms, 144 k-points, bands at 187 k-points, cell with vacuum): 9 s on 16 vCPUs (AMD EPYC).", "Together these used 70 vCPU-minutes."]}}